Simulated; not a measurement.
{"what": "The passage of one Cu atom through monolayer 1H-MoS₂ with two S vacancies, one in each face and as close as they can be, at 2% biaxial tension.", "series": ["Metals through monolayer 1H-MoS₂ with two S vacancies, one in each face and as close as they can be, at 2% biaxial tension (the metal changes)", "Cu through monolayer 1H-MoS₂ with two S vacancies, one in each face and as close as they can be, under biaxial tension (the strain changes)"], "method": "Plane-wave PAW DFT in our DFT code, with a smooth cutoff about 450 eV, Gaussian smearing of 0.01 eV, a dipole correction and a search for lower electronic states at each minimum and top. Structures, and every value that names no other method, are from r²SCAN+rVV10 on Γ alone, at its own lattice constant. The values of HSE06+rVV10, rev-vdW-DF2, RPBE are single points at those structures, and not their own minima or saddles. HSE06's rVV10 has our DFT code's own fitted damping. RPBE has no dispersion. Each value under energies includes the change that r²SCAN+rVV10 gave on a Γ-centred 3×3 k-mesh. The periodic cell is neutral, with one guest, and the sheet free-standing, with no substrate, metal film or field. Energies are static, with no zero-point or thermal terms, and with collinear spin and no spin–orbit coupling.", "search": "The learned potential PET-MAD-S 1.6 proposed the structures: it dropped the atom on up to ten spots of each face (or of one, where they're alike) and put it at 16 random places in the sheet, all within 2.5 Å of the defect's middle, and relaxed 14 ways through, of which 1 had its minima relaxed in DFT. The minima and tops given here were then relaxed in r²SCAN+rVV10, with every atom free and the cell fixed, the tops by a climbing elastic band. The atom was also dropped into the widest channel in r²SCAN+rVV10 itself. The path is the lowest over all those hops, which may be joined through copies by symmetry. Hops that looked far lower than the highest weren't climbed. No path was tried on which the atom stays behind in place of one of the sheet's, so a lower route may exist.", "lab_check": "The barriers are unchecked, as we found no measured one for a metal's passage through a known opening. Against related measurements, mostly on supported sheets or bulk crystals, r²SCAN+rVV10 missed two of our marks. Taking a top under the free atom's energy plus 0.3 eV as passable, it gave 4 of 5 reported outcomes (3 of them inferred with DFT's help), but not the only one that was blocked, Au at bilayer silica. For K on graphene it gave a binding 46% (0.46 eV) stronger, and a height just over 7% lower, than those on graphite, against marks of 25% and 7%. It met our marks on 6 bond lengths in graphene's holes (1.2% off on average; 4 are EXAFS fits of N-doped carbon powders) and on adatoms' sites and magnetism (5 of 6 right, but not Co's site).", "known_errors": "The search can miss a lower path or minimum. A second one, with other random starts and twice the effort, moved 5 of 58 random cases' barriers by over 0.1 eV: one down by 0.4 eV (53%), and four up by 8 to 14%. Another learned potential led DFT to a barrier over 0.1 eV lower in 2 of 27 (by 4 to 5%), and to such a deeper minimum in 1 of 28 (by 7% of its binding). Cells about twice as large moved 10 barriers by 0.05 eV on average (1.5% of their mean, but 45% of the smallest), and their binding energies by up to 7%, though the cases that depend most on the k-mesh weren't among them. In 4 cases VASP, on the same structures, differed by up to 0.02 eV in the barrier (at most 8%) and up to 0.13 eV in the binding energy (29% of that one).", "definitions": "A minimum counts if the guest has pulled none of the sheet's atoms from its place and lies within 3.3 Å of the defect's axis, or else only where no other was found. A landing is the lowest such one that an atom dropped from that side relaxed into, which can lie within the sheet, or at which the proposed paths stopped at over 2.1 Å from the middle on that side, if the way from there has the same top. A barrier is the path's top over that landing, so it leaves out the energy to get away again afterwards. The binding energy is the free atom's and the empty sheet's, less that of the deepest minimum that counts, which needn't lie on the path. A height is over the sheet's middle plane, as that lies about the atom. The solid metal is fcc Cu.", "empty_sheet": {"cell": "Mo27S52", "unstrained_lattice_constant_A": 3.172, "faces_are_alike": true, "widest_straight_channel_radius_to_the_nuclei_A": 1.77, "cell_moment_muB": {"r²SCAN+rVV10": 0.0, "HSE06+rVV10": 0.0, "rev-vdW-DF2": 0.0, "RPBE": 0.0}, "highest_filled_and_lowest_empty_level_from_the_upper_vacuum_eV": {"r²SCAN+rVV10": [-5.95, -5.02], "HSE06+rVV10": [-6.26, -4.85]}, "about": "This is the lowest form that was found from starts near the plain cut. One whose atoms have hopped to other sites could be lower.", "largest_move_as_the_opening_relaxed_A": 0.18}, "free_atom_moment_muB": {"r²SCAN+rVV10": 1.0, "HSE06+rVV10": 1.0, "rev-vdW-DF2": 1.0, "RPBE": 1.0}, "energies": {"barrier_from_above_eV": {"r²SCAN+rVV10": 1.87, "HSE06+rVV10": 2.08, "rev-vdW-DF2": 1.98, "RPBE": 2.34}, "binding_energy_eV": {"r²SCAN+rVV10": 3.34, "HSE06+rVV10": 3.2, "rev-vdW-DF2": 2.89, "RPBE": 2.28}, "top_over_the_free_atom_eV": {"r²SCAN+rVV10": -1.47, "HSE06+rVV10": -1.12, "rev-vdW-DF2": -0.91, "RPBE": 0.06}, "deepest_minimum_over_the_solid_metal_eV": {"r²SCAN+rVV10": 0.79}, "top_over_the_solid_metal_eV": {"r²SCAN+rVV10": 2.66}, "deepest_minimum_over_an_adatom_on_the_perfect_sheet_eV": {"r²SCAN+rVV10": -1.4, "HSE06+rVV10": -1.57, "rev-vdW-DF2": -1.47, "RPBE": -1.46}, "top_over_an_adatom_on_the_perfect_sheet_eV": {"r²SCAN+rVV10": 0.48, "HSE06+rVV10": 0.51, "rev-vdW-DF2": 0.52, "RPBE": 0.87}}, "agreement": {"barrier_from_above": "The 4 functionals span 0.47 eV (25% of r²SCAN+rVV10's value), and agree on the sign.", "binding_energy": "The 4 functionals span 1.06 eV (32% of r²SCAN+rVV10's value), and agree on the sign.", "top_over_the_free_atom": "The 4 functionals span 1.53 eV (104% of r²SCAN+rVV10's value), and differ in sign."}, "rates": {"about": "log₁₀ of the passages a second of an atom at the upper landing, by Arrhenius's law with an assumed, and not calculated, attempt frequency of 10¹³ per second. It leaves out getting away on the far side, and the atom's leaving by easier ways.", "at_100_C": {"r²SCAN+rVV10": -12.3, "HSE06+rVV10": -15.1, "rev-vdW-DF2": -13.7, "RPBE": -18.6, "spread_in_decades": 6.3}, "at_400_C": {"r²SCAN+rVV10": -1.0, "HSE06+rVV10": -2.6, "rev-vdW-DF2": -1.8, "RPBE": -4.5, "spread_in_decades": 3.5}}, "landing_from_above": {"height_A": 1.88, "nearest_neighbours_A": {"Mo": [2.58, 2.59, 2.59]}, "guest_hirshfeld_moment_muB": 0.06, "guest_bader_charge_e": 0.1, "largest_move_of_a_sheet_atom_A": 0.13, "cell_moment_muB": {"r²SCAN+rVV10": 1.0, "HSE06+rVV10": 1.0, "rev-vdW-DF2": 1.0, "RPBE": 1.0}, "highest_filled_and_lowest_empty_level_from_the_upper_vacuum_eV": {"r²SCAN+rVV10": [-5.32, -4.83], "HSE06+rVV10": [-5.77, -4.69]}}, "top_of_the_path": {"height_A": -0.0, "nearest_neighbours_A": {"Mo": [2.22, 2.22, 2.26]}, "guest_hirshfeld_moment_muB": 0.02, "guest_bader_charge_e": -0.49, "largest_move_of_a_sheet_atom_A": 0.57, "cell_moment_muB": {"r²SCAN+rVV10": 1.0, "HSE06+rVV10": 1.0, "rev-vdW-DF2": 1.0, "RPBE": 1.0}, "highest_filled_and_lowest_empty_level_from_the_upper_vacuum_eV": {"r²SCAN+rVV10": [-5.76, -5.13], "HSE06+rVV10": [-6.28, -5.18]}, "energy_of_bending_the_sheet_alone_eV": 2.38}, "path": {"about": "From above to below, in r²SCAN+rVV10, without the finer mesh. Energies count from the landing from above, and the images' include the smearing's entropy.", "steps": [{"minimum_eV": 0.0, "height_A": 1.88, "nearest_neighbours_A": {"Mo": [2.58, 2.59, 2.59]}}, {"hop": "climbed", "top_eV": 1.9, "images_height_A": [1.88, 1.41, 0.72, -0.0, -0.86, -1.45, -1.88], "images_eV": [0.0, 0.63, 1.59, 1.9, 1.46, 0.56, 0.0], "images_cell_moment_muB": [1.0, 1.0, 1.0, 1.0, 1.0, 1.0, 1.0]}, {"minimum_eV": 0.0, "height_A": -1.88, "nearest_neighbours_A": {"Mo": [2.58, 2.59, 2.59]}}], "crosses_this_far_from_the_axis_A": 0.1}, "structures": {"about": "Cartesian positions in Å, from r²SCAN+rVV10, of the guest and of 24 of the sheet's atoms about its way.", "cell": [[14.561, 8.407, 0.0], [-14.561, 8.407, 0.0], [0.0, 0.0, 17.0]], "empty": ["Mo 3.17 -1.83 0.00", "Mo 1.47 0.85 0.00", "S 3.11 0.02 1.53", "S 3.11 0.02 -1.53", "Mo 4.81 0.94 0.00", "Mo -1.47 0.85 0.00", "Mo -3.22 3.69 0.00", "S -1.57 2.69 1.53", "S -1.57 2.69 -1.53", "Mo 0.00 3.67 0.00", "S 1.57 2.69 1.53", "S 1.57 2.69 -1.53", "Mo 3.22 3.69 0.00", "Mo -1.59 -4.63 0.00", "Mo -3.17 -1.83 0.00", "S -1.54 -2.71 1.53", "S -1.54 -2.71 -1.53", "Mo 1.59 -4.63 0.00", "Mo 0.00 -1.69 0.00", "S 1.54 -2.71 1.53", "S 1.54 -2.71 -1.53", "Mo -4.81 0.94 0.00", "S -3.11 0.02 1.53", "S -3.11 0.02 -1.53"], "landing_from_above": ["Cu 0.06 -0.04 1.88", "Mo 3.19 -1.84 0.00", "Mo 1.52 0.96 -0.01", "S 3.13 0.03 1.52", "S 3.14 0.02 -1.53", "Mo 4.82 0.94 0.00", "Mo -1.49 0.86 0.02", "Mo -3.21 3.70 0.01", "S -1.57 2.72 1.54", "S -1.56 2.70 -1.53", "Mo 0.01 3.70 0.00", "S 1.60 2.76 1.54", "S 1.59 2.77 -1.55", "Mo 3.23 3.73 0.00", "Mo -1.62 -4.66 0.00", "Mo -3.20 -1.86 0.00", "S -1.59 -2.77 1.54", "S -1.60 -2.76 -1.55", "Mo 1.59 -4.65 0.00", "Mo -0.07 -1.80 -0.01", "S 1.55 -2.73 1.52", "S 1.56 -2.73 -1.53", "Mo -4.81 0.93 0.01", "S -3.13 0.00 1.54", "S -3.12 0.00 -1.53"], "top_of_the_path": ["Cu 0.08 -0.05 0.00", "Mo 3.21 -1.85 0.00", "Mo 1.92 1.20 0.00", "S 3.30 0.02 1.55", "S 3.30 0.02 -1.55", "Mo 4.93 0.93 0.00", "Mo -1.87 1.08 0.00", "Mo -3.25 3.79 0.00", "S -1.65 2.85 1.56", "S -1.65 2.85 -1.56", "Mo 0.01 3.72 0.00", "S 1.68 2.91 1.59", "S 1.68 2.91 -1.59", "Mo 3.27 3.83 0.00", "Mo -1.68 -4.75 0.00", "Mo -3.21 -1.87 0.00", "S -1.68 -2.91 1.59", "S -1.68 -2.91 -1.59", "Mo 1.66 -4.73 0.00", "Mo -0.08 -2.26 0.00", "S 1.63 -2.87 1.55", "S 1.63 -2.87 -1.55", "Mo -4.91 0.92 0.00", "S -3.29 0.00 1.56", "S -3.29 0.00 -1.56"]}, "run_times": ["relaxation with r²SCAN+rVV10 in our DFT code (3 atoms): 6 s on 8 vCPUs (AMD EPYC).", "starting structures, relaxed by the learned potential PET-MAD-S 1.6 (79 atoms): 62 s on 4 vCPUs (AMD EPYC).", "r²SCAN+rVV10 relaxations in our DFT code, with searches for lower electronic states, 17 runs (79 to 80 atoms): 141 to 383 s each on 16 vCPUs (AMD EPYC, Intel Xeon).", "a search for resting places and paths, by the learned potential PET-MAD-S 1.6 (80 atoms): 811 s on 8 vCPUs (AMD EPYC).", "r²SCAN+rVV10 climbing elastic band in our DFT code, with a search for lower electronic states at its top (80 atoms): 1,878 s on 16 vCPUs (Intel Xeon).", "single points in our DFT code, with searches for lower electronic states, by r²SCAN+rVV10, rev-vdW-DF2, RPBE, 4 runs (1 to 80 atoms): 31 to 821 s each on 16 vCPUs (AMD EPYC, Intel Xeon).", "HSE06+rVV10 single point in our DFT code, started from r²SCAN+rVV10's, with searches for lower electronic states, 4 runs (1 to 80 atoms): 22 to 45 s each on one H200.", "single points in our DFT code, with searches for lower electronic states, by r²SCAN+rVV10 (79 atoms): 475 s on 16 vCPUs (AMD EPYC).", "r²SCAN+rVV10 relaxation of the solid metal in our DFT code (1 atoms): 8 s on 8 vCPUs (AMD EPYC)."]}